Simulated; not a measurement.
{"formula": "Cd2As2PI", "space_group": "C2/c", "property": "Bader charges", "method": {"name": "r²SCAN+rVV10, with Bader's analysis of the density", "program": "our DFT code", "known_error": "In our tests on over 100 crystals, our DFT code's and VASP's mean charges of an element differed by 0.01 e in the median, and by about 0.3 e at most, in perchlorates, where our DFT code's match a calculation with all the electrons."}, "notes": ["A Bader charge is not an oxidation state: in a salt it's usually smaller, and in an alloy it also counts how the atoms share the space.", "Our own script averages the atoms' charges, and gives any maximum of the density on a bond between two like atoms of a non-metal or metalloid to those atoms.", "The values leave out spin–orbit coupling.", "The remaining notes are on the crystal's structure and ground state.", "The gap in r²SCAN+rVV10 is typically 20 to 30% too narrow, by our tests."], "values": {"mean_charges_e": {"Cd": 0.66, "As": -0.18, "P": -0.42, "I": -0.54}, "mean_basin_volumes_Å3": {"Cd": 20.8, "As": 24.1, "P": 23.1, "I": 40.4}}, "structure": {"cell": {"a": 8.329, "b": 9.515, "c": 7.878, "beta": 100.84}, "sites": [["Cd", "8f", 0.2438, 0.1467, 0.2091], ["As", "8f", 0.1248, 0.4514, 0.466], ["P", "4e", 0, 0.2995, 0.25], ["I", "4e", 0, 0.8748, 0.25]], "relaxed_in": "r²SCAN+rVV10", "starting_structure": "a calculated one, made by putting other elements into a structure from the Materials Project or the Crystallography Open Database and relaxing it with the learned potential PET-OMat"}, "ground_state": {"method": "r²SCAN+rVV10", "program": "our DFT code", "energy_above_hull_meV_per_atom": 10, "magnetic_order": "none"}, "run_times": {"this_property": ["Our DFT code, r²SCAN+rVV10 single point with Bader charges (12 atoms, 147 k-points): 20 s on 16 vCPUs (Intel Xeon)."]}}